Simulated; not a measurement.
{"formula": "Rb2MgPu3O12", "space_group": "P-1", "property": "relaxed structure and formation energy", "method": {"name": "r²SCAN+U (U = 1 eV on Pu)", "program": "dft", "known_error": "On 18 oxides and halides of Np and Pu in our tests, each left out of the fit of its elements' energies, it missed measured formation enthalpies by 0.04 eV per atom on average, but, partly against estimated enthalpies, it put some halides 0.05 to 0.27 too low."}, "notes": ["A learned potential took the relaxation's first steps, and DFT finished it. No distortion of lower symmetry was looked for, except any that an order of spins or orbitals brings, so the crystal may be unstable against one.", "The values with spin–orbit coupling rest on a further run, with no atom moved and the spins started along c. All the others leave it out.", "The hull is built from a list of measured and predicted phases of these elements, in the same method. Most of those were relaxed by a learned potential and then loosely by DFT, which in a few left the potential's cell as it was.", "The energies of the metals with a U, and of O₂, F₂ and Cl₂, each have a shift that is fitted to measured formation enthalpies.", "The density takes Pu's mass number as 244.", "A label such as Pu1 counts that element's sites, in the structure's order.", "The formation energy is relative to bcc Rb, hcp Mg, Pu's fitted energy and O₂'s fitted energy.", "Our list of phases has no other structure of this formula, so none was compared.", "The moments on plutonium are the spins alone, without the orbital moment, which opposes the spin and is usually as large or larger. The real moments on plutonium, and their order, may be quite different, or they may vanish.", "Plutonium has no stable isotope, so this crystal is radioactive.", "The formation energy isn't corrected for spin–orbit coupling.", "In our tests on NpO₂ and PuO₂, the gap in r²SCAN+U was 0.9 to 1.4 eV too narrow (against the measured gaps in McCleskey et al., J. Appl. Phys. 113, 013515, 2013).", "With spin–orbit coupling a gap in r²SCAN+U is usually too narrow, so it needn't be nearer the real one than the gap without.", "r²SCAN+U can choose the wrong magnetic order, or give one to a crystal that really has none.", "With a U, an order of the f orbitals can distort a crystal far more than it really does."], "caution": "Some of these results are doubtful; see the notes after them.", "structure": {"cell": {"a": 7.276, "b": 7.345, "c": 7.368, "alpha": 64.94, "beta": 64.62, "gamma": 64.95}, "sites": [["Rb", "2i", 0.3666, 0.3842, 0.3569], ["Mg", "1a", 0, 0, 0], ["Pu", "1b", 0, 0, 0.5], ["Pu", "1c", 0, 0.5, 0], ["Pu", "1d", 0.5, 0, 0], ["O", "2i", 0.0444, 0.0733, 0.6853], ["O", "2i", 0.055, 0.6625, 0.6954], ["O", "2i", 0.07, 0.6851, 0.0511], ["O", "2i", 0.302, 0.9363, 0.3528], ["O", "2i", 0.3212, 0.9484, 0.9248], ["O", "2i", 0.3316, 0.3183, 0.9347]], "relaxed_in": "r²SCAN+U (U = 1 eV on Pu)", "before_relaxation": {"source": "a calculated one from the Alexandria database", "space_group": "R-3m", "cell": {"a": 7.875, "c": 17.687}, "sites": [["Rb", "6c", 0, 0, 0.3749], ["Mg", "3a", 0, 0, 0], ["Pu", "9d", 0.5, 0, 0.5], ["O", "18h", 0.1278, 0.8722, 0.9351], ["O", "18h", 0.1292, 0.8708, 0.1917]]}}, "values": {"formation_energy_eV_per_atom": -2.443, "energy_above_hull_meV_per_atom": 69, "band_gap_eV": 1.35, "gap_is_direct": true, "least_direct_gap_eV": 1.35, "density_g_per_cm3": 6.04, "volume_Å3_per_atom": 17.1, "magnetic_order": "ferrimagnetic", "kind_of_order_is_decided_in_this_method": false, "net_moment_μB_per_formula_unit": 2.0, "band_gap_with_spin_orbit_eV": 1.08, "dimensions_of_bonding": 3, "is_polar": false, "nearest_neighbours_Å": {"Pu–O": 1.83, "Mg–O": 2.04, "Rb–O": 3.2}, "neighbours": {"Rb": "9 O at 3.20 to 3.53 Å [3 more O at 3.82 to 3.88 Å]", "Mg": "6 O (2 at 2.04, 2 at 2.05 and 2 at 2.06 Å) [MgO₆ octahedron, angles 87 to 93°]", "Pu1": "6 O (2 at 1.85, 2 at 1.93 and 2 at 2.24 Å) [PuO₆ octahedron, uneven bonds]", "Pu2": "6 O (2 at 1.85, 2 at 2.00 and 2 at 2.16 Å) [PuO₆ octahedron, uneven bonds]", "Pu3": "6 O (2 at 1.83, 2 at 2.08 and 2 at 2.32 Å, the nearest two 180° apart) [PuO₆ octahedron, uneven bonds, angles 86 to 94°]", "O1, O3 and O5": "1 Pu at 1.83 to 1.85 Å, 1 Mg at 2.04 to 2.06 Å and 1 Rb at 3.25 to 3.40 Å", "O2 and O4": "2 Pu (1 at 1.93 to 2.00 and 1 at 2.24 to 2.32 Å) (134 to 138° apart) and 2 Rb at 3.33 to 3.53 Å", "O6": "2 Pu at 2.08 and 2.16 Å (136° apart) and 2 Rb at 3.20 and 3.47 Å"}, "shortest_distances_of_other_pairs_Å": {"Mg–Pu": 3.64, "Pu–Pu": 3.91}, "lowest_mixture_of_other_formulas": [{"formula": "Rb2Pu2O7", "space_group": "P-1", "share_of_atoms": 0.611, "formation_energy_eV_per_atom": -2.572, "structure_is_by_analogy": true}, {"formula": "PuO2", "space_group": "Fm-3m", "share_of_atoms": 0.167, "formation_energy_eV_per_atom": -3.613, "structure_is_from": "the Materials Project"}, {"formula": "MgO", "space_group": "Fm-3m", "share_of_atoms": 0.111, "formation_energy_eV_per_atom": -3.047, "structure_is_from": "the Materials Project"}, {"formula": "O2", "share_of_atoms": 0.111}], "energy_above_that_mixture_meV_per_atom": 69}, "notes_on_the_results": {"notes": ["The crystal's relaxation began in space group R-3m with 18 atoms in the primitive cell, and didn't keep that symmetry.", "Through its 6 O, Mg shares corners with 6 Pu. Through its 6 O, each Pu shares corners with 2 Mg and 4 Pu (Pu–O–Pu 134 to 138°). That count leaves out Rb.", "The magnetic order is undecided, since the lowest states are too close to rank with confidence.", "Occupations of the f shells' natural orbitals, out of 1 for each spin, with U = 1 eV on Pu: Pu3, majority 0.99, 0.97, 0.62, 0.37, 0.27, 0.20, 0.17 and minority 0.49, 0.27, 0.20, 0.15, 0.13, 0.07, 0.00; Pu2, majority 0.99, 0.60, 0.50, 0.41, 0.26, 0.23, 0.20 and minority 0.51, 0.34, 0.25, 0.22, 0.20, 0.17, 0.00; Pu1, majority 0.99, 0.60, 0.54, 0.31, 0.25, 0.23, 0.19 and minority 0.52, 0.41, 0.24, 0.23, 0.21, 0.20, 0.00. These 5f orbitals are found without spin–orbit coupling, which would mix them, so the real states are combinations of them.", "The electrons with a U may settle in several states, and this is the lowest that a search found in this cell. The orbitals with a U have less symmetry than the starting structure, and the atoms were free to follow.", "The band gap is direct, at the zone-boundary point k = (0.5, 0.5, 0.5). Both edges of the gap belong to the majority spin. Here k is in the reciprocal axes of the conventional cell."]}, "run_times": {"relaxation_and_ground_state": ["The learned potential PET-OMat, first guess at the structure, which DFT may not use (18 atoms): 16 s on 4 vCPUs (AMD EPYC).", "r²SCAN+U single point, 9 runs (18 atoms): from 36 s to 7.3 min (both of those: 3×3×3 k-mesh, spin-polarised) on 4 vCPUs (Intel Xeon), summing to 32 min.", "r²SCAN+U single point, 34 runs: from 17 s (18 atoms, 36 k-points, spin-polarised, light settings) to 2.5 min (36 atoms, 72 k-points, spin-polarised) on 16 vCPUs (Intel Xeon), summing to 29 min.", "r²SCAN+U search for the lowest filling of the orbitals, 3 runs (18 atoms, spin-polarised, light settings): from 44 s to 4.3 min (both of those: 12 k-points) on 4 vCPUs (Intel Xeon), summing to 7.8 min.", "r²SCAN+U relaxation, 5 runs (18 atoms, spin-polarised): from 5.3 min (144 k-points, 2 steps) to 14 min (5×5×5 k-mesh, 2 steps) on 16 vCPUs (Intel Xeon), summing to 49 min.", "r²SCAN+U single point with band energies, 3 runs (18 atoms, spin-polarised): from 25 s (3×3×3 k-mesh, bands at 15 k-points) to 2.2 min (144 k-points, bands at 39 k-points) on 16 vCPUs (Intel Xeon), summing to 4.5 min.", "r²SCAN+U+SOC single point with band energies, 2 runs (18 atoms, 3×3×3 k-mesh): 4.3 min (bands at 15 k-points) and 34 min (with a search for the band edges over many further k-points) on 16 vCPUs (Intel Xeon).", "Together these used 35 vCPU-hours."]}}